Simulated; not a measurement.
{"formula": "Cs2TiBr6", "space_group": "Fm-3m", "property": "electric field gradients and quadrupole couplings", "method": {"name": "r²SCAN+rVV10", "program": "dft", "known_error": "In our tests on 74 crystals, 83 quadrupole couplings of various elements lay typically 10% from the measured ones, and within 25% four times in five, though small ones can be far off."}, "notes": ["The gradients are for atoms at rest. Vzz is the tensor's principal value of largest size. A coupling is the size of eQVzz/h, for the isotope's tabulated quadrupole moment Q (Stone, IAEA, INDC(NDS)-0833, 2021).", "The remaining notes are on the crystal's structure and ground state.", "The gap of a halide in r²SCAN+rVV10 is typically 25 to 35% too narrow, by our tests."], "values": {"sites": {"Cs": {"Vzz_1e21_V_per_m2": 0.0}, "Ti": {"Vzz_1e21_V_per_m2": 0.0}, "Br": {"Vzz_1e21_V_per_m2": 18.3, "asymmetry": 0.0, "Vzz_axis": "along ⟨100⟩ (towards a neighbouring Ti)", "isotope": "79Br", "quadrupole_coupling_size_MHz": 136, "highest_NQR_line_MHz": 68.2}}}, "structure": {"cell": {"a": 10.618}, "sites": [["Cs", "8c", 0.25, 0.25, 0.25], ["Ti", "4a", 0, 0, 0], ["Br", "24e", 0.2372, 0, 0]], "relaxed_in": "r²SCAN+rVV10", "starting_structure": "a calculated one, made by putting other elements into a structure from the Materials Project or the Crystallography Open Database and relaxing it with the learned potential PET-OMat"}, "ground_state": {"method": "r²SCAN+rVV10", "program": "dft", "energy_above_hull_meV_per_atom": 0, "magnetic_order": "none"}, "notes_on_the_results": {"notes": ["Among the atoms of Br, Vzz lies along 3 different directions.", "By Löwdin's projections, Br's p orbital along the axis of Vzz holds 1.69 electrons, and the two across it 1.82 each on average. These counts move charge from anions to cations, so they compare only between sites with like neighbours, and to about 0.03 electron. In our tests an imbalance of under 0.2 electron followed the gradient poorly."]}, "run_times": {"this_property": ["r²SCAN+rVV10 single point with electric field gradients (9 atoms, 5×5×5 k-mesh): 8 s on 4 vCPUs (AMD EPYC).", "r²SCAN+rVV10 single point (9 atoms, 5×5×5 k-mesh): 15 s on 4 vCPUs (AMD EPYC).", "Together these used 92 vCPU-seconds."]}}